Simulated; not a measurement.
{"title": "Selective deposition: binding and first reactions of SiMe₃(NMe₂) [(dimethylamino)trimethylsilane] on TiN(111), with a full layer of O in the places of the next N, and H on one O in three", "notation": "A star marks what is bound to the surface. Me is methyl and NMe₂ is dimethylamido.", "series": [{"series": "Selective deposition: SiMe₃(NMe₂) [(dimethylamino)trimethylsilane] on each surface", "what_changes": "the surface"}, {"series": "Selective deposition: each inhibitor on TiN(111), with a full layer of O in the places of the next N, and H on one O in three", "what_changes": "the inhibitor"}], "method": {"slab": "The slab was cut from the bulk crystal, with 7 atomic layers, of which 4 are Ti. The lowest 3 are held at the bulk's places. A held layer of O covers its back. For this record DFT relaxed all but the 48 held atoms of the slab's 112 (Ti₄₈N₃₆H₄O₂₄), in a periodic cell of 10.35 by 10.35 Å at 120° (0.93 nm²) that is 30 Å high.", "dft": "Plane-wave PAW DFT, with a cutoff of 540 eV (around which the plane waves fade out), a 3×3 mesh of k-points shifted from Γ by 0.5 and 0.5 of a step, Gaussian smearing of 0.2 eV and a dipole correction. Each gas is one molecule in a box, at the same cutoff. Structures were converged on r²SCAN+rVV10's own forces, to 0.03 eV/Å unless a doubt says otherwise, by our optimiser, in which a learned potential only chooses the next point. Each energy is then a single point with a search for lower electronic states, magnetic ones included. The values in optB88-vdW, rev-vdW-DF2 and RPBE are such single points on r²SCAN+rVV10's structures, and not those methods' own minima or saddles. RPBE has no dispersion term, so can put a state that dispersion binds, as it does a large adsorbed molecule, far too high.", "search_for_poses": "Poses of the whole molecule were proposed by the learned potential PET-MAD-S 1.6.0 and another learned potential, from 240 starts and by brief heating. DFT relaxed 6 of the lowest. The bound state is the lowest that stayed whole, of those and of the reactions' own starts, and a lower one may exist.", "search_for_reactions": "The sorts of reaction were chosen by rule, from the molecule's groups and the face's sites. Each was searched with the potential PET-MAD (PET-MAD-S 1.6, learned from r²SCAN without spin), with D3(BJ) added, from many docked starts at a few sites of each kind and from the lowest poses, by climbing from half-made bonds and by driving them. DFT followed the likeliest paths of the likeliest sorts, going by their tops and by how firmly their products are held. A product is its own path's, and a lower one may lie at another site. A saddle has a negative curvature in DFT, and was followed down on both sides. No barrier was searched for between the gas, the bound state and a path's own start. A lower path, or another reaction altogether, may exist.", "warnings": "The optimiser's points go through the program's interface for dynamics, which can warn of a trajectory's energy whenever the search jumps to an unrelated structure. A real change of electronic state at a given structure shows against its single point, and is then listed as a doubt.", "states": "All of these are r²SCAN+rVV10's, unless a key names another method. An atom's number is its place in the cell, and a bonded neighbour is any atom within about 1.3 times the sum of the covalent radii, which at a saddle can be a mere contact. Energies count from the surface before the step, with any arriving gas far away. An imaginary wavenumber is from DFT's curvature along a direction that the optimiser's model gave, so its size is a lower limit. Where a molecule has no bound empty level, its LUMO is a state of its box. The dipole is the whole cell's, and is positive where its positive end is on top. Lists of vibrations hold the other atoms still, and so can give a smaller imaginary one. Positions are those of the molecule and the atoms that hold it, with the vacuum along +z."}, "known_errors": ["This method's transition states missed our check against measurements: r²SCAN+rVV10 put 18 of 19, mostly of small molecules on silicon and metals, lower against the gas than experiments do, and was off by 0.38 eV on average (76% of their mean size, or 3.7 decades in a rate at 250 °C), and rev-vdW-DF2 by 0.30 eV (59%). A second check judged r²SCAN+rVV10's mean errors by pass marks that we fixed beforehand. Its measurements are mostly of small molecules, and its desorptions mostly of weakly bound ones, near 200 K. The 55 free-energy barriers to desorption from metals were 22% off, mostly too high, which passes, but is no better than guessing one value for all (rev-vdW-DF2 was 30% off, mostly too low, and misses). Without Au and Ag r²SCAN+rVV10's error is 32%, which would miss. The 31 on bare oxides and graphite were 18% off, which passes (rev-vdW-DF2 was 29% off, and misses). The 20 prefactors of desorption were 1.5 decades off, mostly too high, which only just passes, but is no better than guessing one value for all. The 16 free-energy barriers to a first reaction on metals were 26% off, mostly too low, which misses (rev-vdW-DF2 was 26% off, mostly too low, and misses). The 14 free-energy barriers to a layer's decomposition on metals were 51% off, mostly too high, which misses, and is no better than guessing one value for all (rev-vdW-DF2 was 50% off, and misses). The worst was four times too high, in a perfect layer that left its fragments no free site, and 3 more layers gave no value. The 10 chances that a precursor reacts at a collision were 4.2 decades off, too high in 8, which misses, and is no better than guessing one value for all (rev-vdW-DF2 was 4.0 decades off, too high in 8, and misses). About half of those references are our estimates from the dose that saturates a face, whereas the calculation is for its best site. The 12 chances that H₂ or CH₄ reacts at a collision with a metal were 1.6 decades off, too high in 12, which passes (rev-vdW-DF2 was 1.0 decades off, too high in 10, and passes). The 43 full layers' densities were 27% off, which misses. On metals the outcome was right for 42 of 43 molecules that react on heating, and 18 of 27 that leave whole, which misses. Another 5 of its slowest cases hadn't ended. No rate was checked for a precursor of Mo, Ru or Hf, on a native oxide, or for any precursor on a layer.", "In r²SCAN+rVV10, 39 bound states moved by 0.02 eV on average (1% of the binding), and by 0.2 eV at most. The tops of 34 fastest reactions moved by 0.11 eV (11% of the barrier): four were lower by 0.1 to 0.5 eV, and three were higher, the worst by 0.8 and 1.2 eV. Once a slower reaction's top fell by 0.5 eV, which made it the fastest. Both searches share their potentials and their rules for sites, so they can miss the same path.", "Outside the rates, energies are electronic ones, extrapolated to no smearing, with no zero-point, thermal or entropy terms and no spin–orbit coupling. They hold for this slab and coverage, and the slab's size wasn't varied for this case.", "The face is one ideal slab, without steps, defects or impurities other than any that its description names, and it carries one such molecule in each cell.", "These are calculated steps on ideal slabs, and no forecast of whether or where a film grows, even where the methods agree. A rule that we built on such steps called 22 of 50 published cases of selective deposition rightly (44%), where always saying “no selectivity” gets 25.", "Our oxidised TiN ends in a closed, ordered layer, in which each O is bonded to three Ti, with no terminal OH or open Ti. In r²SCAN+rVV10 at 250 °C, eight inhibitors reacted 3 to 26 decades more slowly on it than on our amorphous TiO₂, so a real, disordered oxide on TiN may be far more reactive."], "doubts": ["The full, ordered layer is an idealised ending."], "binding": {"value": {"quantity": "adsorption energy, which is negative where it binds. With its sign turned it's the barrier to desorption, if none lies in the way of adsorption", "eV": {"r²SCAN+rVV10": -1.21, "optB88-vdW": -1.33, "rev-vdW-DF2": -1.12, "RPBE": 0.05}, "agreement": "The slab's 3 methods with dispersion agree on the sign, and span 0.21 eV, or 17% of r²SCAN+rVV10's value. RPBE, without dispersion, has the opposite sign to r²SCAN+rVV10."}, "relaxed_poses_above_the_lowest_in_r²SCAN+rVV10_eV": "0.00, 0.00, 0.00, 0.58, 0.62, 0.63. These are the relaxations' own energies, before any search for a lower magnetic state.", "held_by": "1 hydrogen bond between its N and the face's H", "shortest_distances_Å": {"its N to the face's H": 1.49}, "its_most_stretched_bond": "Si–N, by 3%", "states": {"the surface alone": {"bonded_neighbours_Å": {"H86": "O85 0.96"}, "bader_charges_e": {"H86": 0.61}, "work_function_eV": 3.53, "dipole_e_Å": 1.23}, "the free molecule": {"bonded_neighbours_Å": {"Si113": "N127 1.73, C114 1.87, C118 1.87, C122 1.88", "C126": "H129 1.09, H130 1.10, H131 1.10, N127 1.45", "N127": "C126 1.45, C128 1.45, Si113 1.73"}, "bader_charges_e": {"Si113": 3.02, "C126": 0.4, "N127": -1.51}, "homo_lumo_gap_eV": {"r²SCAN+rVV10": 4.76}}, "the bound molecule": {"bonded_neighbours_Å": {"H86": "O85 1.08", "Si113": "N127 1.79, C118 1.86, C122 1.86, C114 1.87", "C126": "H129 1.09, H130 1.09, H131 1.10, N127 1.47", "N127": "C128 1.47, C126 1.47, Si113 1.79"}, "bader_charges_e": {"H86": 0.61, "Si113": 2.99, "C126": 0.34, "N127": -1.45, "sum over the atoms from the gas": 0.13}, "work_function_eV": 2.89, "dipole_e_Å": 1.56}}, "vibrations": {"method": "r²SCAN+rVV10, harmonic, with imaginary wavenumbers written as negative", "moving_atoms": "C5H16NSi", "zero_point_energy_less_the_reactants_eV": 0.02, "wavenumbers_per_cm": [3112, 3108, 3107, 3106, 3101, 3091, 3089, 3087, 3066, 3062, 3015, 3009, 3007, 2979, 2974, 1746, 1506, 1491, 1483, 1468, 1463, 1454, 1452, 1447, 1445, 1440, 1439, 1430, 1300, 1295, 1278, 1269, 1267, 1248, 1176, 1143, 1109, 1057, 938, 871, 854, 851, 793, 753, 708, 689, 685, 657, 579, 417, 355, 331, 256, 252, 251, 222, 218, 191, 186, 163, 147, 128, 112, 108, 90, 73, 40, 29, 25]}, "positions_Å": "O85 7.75 7.47 15.36; H86 7.66 7.51 16.43; Si113 6.35 8.27 18.74; C114 6.59 8.10 20.60; H115 7.52 8.58 20.93; H116 5.77 8.59 21.12; H117 6.61 7.06 20.92; C118 6.37 10.07 18.27; H119 5.38 10.49 18.44; H120 6.64 10.19 17.22; H121 7.08 10.64 18.87; C122 4.77 7.41 18.25; H123 4.79 7.14 17.19; H124 3.93 8.09 18.42; H125 4.60 6.51 18.83; C126 9.02 8.08 18.15; N127 7.71 7.46 17.91; C128 7.78 6.01 18.14; H129 8.98 9.14 17.91; H130 9.76 7.62 17.49; H131 9.35 7.95 19.19; H132 6.83 5.54 17.87; H133 8.01 5.77 19.19; H134 8.55 5.58 17.51"}, "reactions": [{"sort": "exchange of its NMe₂ with the face's O–H", "equation": "O–H* + SiMe₃(NMe₂) → O–SiMe₃* + HNMe₂", "reacting_bonds": {"where_the_path's_search_began": "at an O atom bonded to three Ti, with the proton of a neighbour, an OH bonded to three Ti", "bonds_to_form": ["H94–N127", "Si113–O95"], "bonds_to_break": ["O93–H94"], "bonds_free_to_break_or_stay": ["Si113–N127"]}, "outcome": "One saddle was found on the path. The energy with all the products on the surface is that of intermediate 1, which lies below the path's end.", "doubts": ["Some of these results are doubtful; see the notes after them."], "values": [{"quantity": "barrier, from the bound molecule to the highest saddle", "eV": {"r²SCAN+rVV10": 1.43, "optB88-vdW": 1.44, "rev-vdW-DF2": 1.45, "RPBE": 1.92}, "agreement": "The slab's 3 methods with dispersion span 0.02 eV, or 1% of r²SCAN+rVV10's value."}, {"quantity": "energy of the highest saddle, from the reactants apart", "eV": {"r²SCAN+rVV10": 0.22, "optB88-vdW": 0.11, "rev-vdW-DF2": 0.33, "RPBE": 1.97}, "agreement": "The slab's 3 methods with dispersion agree on the sign, and span 0.22 eV, or 100% of r²SCAN+rVV10's value. RPBE, without dispersion, has the same sign as r²SCAN+rVV10."}, {"quantity": "reaction energy with all the products on the surface, from the reactants apart", "eV": {"r²SCAN+rVV10": -1.3, "optB88-vdW": -1.41, "rev-vdW-DF2": -1.12, "RPBE": 0.28}, "agreement": "The slab's 3 methods with dispersion agree on the sign, and span 0.29 eV, or 22% of r²SCAN+rVV10's value. RPBE, without dispersion, has the opposite sign to r²SCAN+rVV10."}, {"quantity": "reaction energy with the by-product in the gas, from the reactants apart", "eV": {"r²SCAN+rVV10": -0.77, "optB88-vdW": -0.8, "rev-vdW-DF2": -0.66, "RPBE": 0.0}, "agreement": "The slab's 3 methods with dispersion agree on the sign, and span 0.14 eV, or 18% of r²SCAN+rVV10's value."}, {"quantity": "desorption energy of the by-product, which includes the surface's relaxation afterwards, with no barrier searched for", "eV": {"r²SCAN+rVV10": 0.53, "optB88-vdW": 0.61, "rev-vdW-DF2": 0.46, "RPBE": -0.28}, "agreement": "The slab's 3 methods with dispersion agree on the sign, and span 0.15 eV, or 28% of r²SCAN+rVV10's value. RPBE, without dispersion, has the opposite sign to r²SCAN+rVV10."}], "notes": ["Where two minima follow each other on the path, the saddle between them wasn't located. They can differ in conformation or in bonding."], "states": [{"state": "the path's start", "is": "a minimum", "energy_eV": -1.24, "lengths_Å": {"H94–N127": 1.11, "Si113–O95": 3.63, "O93–H94": 1.44, "Si113–N127": 1.84}, "bonded_neighbours_Å": {"O93": "Ti83 2.03, Ti79 2.03, Ti82 2.04", "H94": "N127 1.11", "O95": "Ti75 1.98, Ti80 1.99, Ti83 1.99", "Si113": "N127 1.84, C122 1.85, C118 1.85, C114 1.87", "N127": "H94 1.11, C126 1.49, C128 1.49, Si113 1.84"}, "bader_charges_e": {"O93": -1.3, "H94": 0.55, "O95": -1.25, "Si113": 2.98, "N127": -1.41, "sum over the atoms from the gas": 0.28}, "work_function_eV": 1.97, "dipole_e_Å": 2.03}, {"state": "the saddle", "is": "a saddle", "energy_eV": 0.22, "lengths_Å": {"H94–N127": 1.02, "Si113–O95": 1.97, "O93–H94": 1.8, "Si113–N127": 2.07}, "angles_deg": {"O93–H94–N127": 137, "Si113–N127–H94": 107, "N127–Si113–O95": 84}, "imaginary_wavenumber_per_cm": 77, "bonded_neighbours_Å": {"O93": "Ti82 1.94, Ti79 1.98, Ti83 1.99", "H94": "N127 1.02", "O95": "Si113 1.97, Ti83 2.17, Ti75 2.18, Ti80 2.19", "Si113": "C122 1.89, C118 1.93, C114 1.94, O95 1.97, N127 2.07", "N127": "H94 1.02, C128 1.48, C126 1.49, Si113 2.07"}, "bader_charges_e": {"O93": -1.25, "H94": 0.45, "O95": -1.45, "Si113": 2.95, "N127": -1.22}, "work_function_eV": 3.33, "dipole_e_Å": 1.33}, {"state": "intermediate 1", "is": "a minimum", "energy_eV": -1.3, "lengths_Å": {"H94–N127": 1.01, "Si113–O95": 1.71, "O93–H94": 2.92, "Si113–N127": 4.07}, "bonded_neighbours_Å": {"O93": "Ti82 1.95, Ti79 1.97, Ti83 1.99", "H94": "N127 1.01", "O95": "Si113 1.71, Ti80 2.16, Ti75 2.16, Ti83 2.17", "Si113": "O95 1.71, C114 1.85, C122 1.87, C118 1.87", "N127": "H94 1.01, C128 1.45, C126 1.45"}, "bader_charges_e": {"O93": -1.23, "H94": 0.37, "O95": -1.54, "Si113": 3.02, "N127": -1.03}, "work_function_eV": 3.63, "dipole_e_Å": 1.18}, {"state": "the path's end", "is": "a minimum", "energy_eV": -0.96, "lengths_Å": {"H94–N127": 1.01, "Si113–O95": 1.7, "O93–H94": 4.83, "Si113–N127": 4.17}, "bonded_neighbours_Å": {"O93": "Ti82 1.95, Ti79 1.95, Ti83 1.99", "H94": "N127 1.01", "O95": "Si113 1.70, Ti80 2.16, Ti75 2.17, Ti83 2.17", "Si113": "O95 1.70, C114 1.85, C122 1.87, C118 1.87", "N127": "H94 1.01, C128 1.45, C126 1.45"}, "bader_charges_e": {"O93": -1.22, "H94": 0.34, "O95": -1.55, "Si113": 3.03, "N127": -1.04}, "work_function_eV": 3.34, "dipole_e_Å": 1.33}, {"state": "the surface after the step", "is": "a minimum", "lengths_Å": {"Si113–O95": 1.7}, "bonded_neighbours_Å": {"O93": "Ti82 1.95, Ti79 1.95, Ti83 1.99", "O95": "Si113 1.70, Ti80 2.16, Ti75 2.17, Ti83 2.18", "Si113": "O95 1.70, C114 1.85, C118 1.87, C122 1.87"}, "bader_charges_e": {"O93": -1.22, "O95": -1.55, "Si113": 3.03}, "work_function_eV": 3.38, "dipole_e_Å": 1.3}, {"state": "the leaving gas", "is": "a molecule of C₂H₇N", "lengths_Å": {"H94–N127": 1.01}, "bonded_neighbours_Å": {"H94": "N127 1.01", "N127": "H94 1.01, C126 1.45, C128 1.45"}, "bader_charges_e": {"H94": 0.34, "N127": -1.03}, "homo_lumo_gap_eV": {"r²SCAN+rVV10": 5.15}}, {"state": "the products together on the surface", "bonded_neighbours_Å": {"O93": "Ti82 1.95, Ti79 1.97, Ti83 1.99", "H94": "N127 1.01", "O95": "Si113 1.71, Ti75 2.16, Ti80 2.16, Ti83 2.17", "Si113": "O95 1.71, C114 1.85, C122 1.87, C118 1.87", "N127": "H94 1.01, C128 1.45, C126 1.45"}, "bader_charges_e": {"O93": -1.23, "H94": 0.37, "O95": -1.54, "Si113": 3.02, "N127": -1.03}, "work_function_eV": 3.63, "dipole_e_Å": 1.17}], "vibrations_at_its_top": {"method": "r²SCAN+rVV10, harmonic, with imaginary wavenumbers written as negative", "moving_atoms": "C5H16NO3Si", "zero_point_energy_less_the_reactants_eV": 0.2, "wavenumbers_per_cm": [3431, 3172, 3159, 3156, 3123, 3108, 3102, 3100, 3090, 3080, 3043, 3042, 3026, 3016, 3001, 2970, 1529, 1510, 1504, 1501, 1492, 1489, 1486, 1469, 1468, 1457, 1450, 1425, 1397, 1306, 1270, 1250, 1243, 1236, 1131, 1084, 1054, 1018, 908, 888, 842, 812, 781, 751, 693, 673, 615, 578, 548, 522, 498, 470, 452, 438, 435, 430, 420, 413, 404, 390, 384, 357, 345, 306, 300, 275, 271, 246, 228, 219, 187, 166, 160, 135, 88, 64, 45, -93]}, "positions_Å": {"the saddle": "Ti75 3.37 11.92 14.27; Ti79 0.83 7.45 14.25; Ti80 0.92 10.39 14.28; Ti82 3.45 5.97 14.29; Ti83 3.46 8.98 14.29; O93 2.57 7.45 15.20; H94 1.83 8.37 16.56; O95 2.61 10.43 15.67; Si113 2.59 10.56 17.63; C114 3.40 10.06 19.32; H115 2.87 9.32 19.91; H116 4.43 9.70 19.20; H117 3.48 10.97 19.93; C118 3.64 12.17 17.70; H119 3.57 12.91 16.90; H120 4.69 11.97 17.95; H121 3.25 12.66 18.60; C122 0.87 11.21 18.06; H123 0.04 10.71 17.56; H124 0.83 12.29 17.87; H125 0.69 11.09 19.13; C126 3.17 7.61 17.84; N127 2.06 8.56 17.53; C128 0.87 8.18 18.31; H129 4.07 7.92 17.32; H130 2.89 6.62 17.49; H131 3.34 7.59 18.91; H132 0.99 8.47 19.35; H133 0.73 7.10 18.25; H134 -0.01 8.66 17.89", "the surface after the step": "Ti75 3.40 11.97 14.22; Ti79 0.85 7.47 14.32; Ti80 0.86 10.40 14.21; Ti82 3.46 5.97 14.33; Ti83 3.48 8.92 14.25; O93 2.57 7.46 15.23; O95 2.58 10.44 15.53; Si113 2.58 10.34 17.23; C114 2.99 8.65 17.85; H115 2.21 7.92 17.65; H116 3.92 8.26 17.43; H117 3.12 8.73 18.94; C118 3.81 11.54 17.96; H119 3.74 12.55 17.54; H120 4.84 11.17 17.90; H121 3.59 11.63 19.03; C122 0.92 10.82 17.94; H123 0.08 10.30 17.47; H124 0.75 11.91 17.95; H125 0.93 10.52 18.99"}, "notes_on_the_results": {"doubts": ["At the path's start O93–H94 parted already. No saddle was located for that, and one may lie higher."]}}], "rates": {"about": "Rates are by transition-state theory, from each named method's energies on r²SCAN+rVV10's structures, with a value for each temperature. The spread is the range of the methods' logarithms. rev-vdW-DF2 and optB88-vdW are close kin, so their agreement shows little. Gases are ideal, with their translation, rigid rotation, symmetry number and spin. Calculated vibrations are r²SCAN+rVV10's harmonic ones, of the whole molecule and of the surface's light atoms that it engages. A small imaginary one counts as real, and any under 50 cm⁻¹ is raised to that. Every site is taken to cover 0.2 nm², to match the calculated one, to ignore its neighbours and to trap each molecule that strikes it while it's empty. Desorption follows from that by detailed balance. “At once” marks a constant over kT/h, about 10¹³ s⁻¹, where this theory fails and no spread is given. A reaction's rate is how fast an unreacted site is converted for good, if that were its only reaction. A product can fall back until its by-product leaves, or until a further step uses it up, which is assumed to take a second. Only the time that a site spends unreacted is counted, so a rate can exceed that step's. The rate includes the wait for a molecule, so it can't exceed the collisions, and methods that all reach that limit may still differ on the barrier. Tunnelling, other conformers and a weakly bound molecule's free gliding are left out, so the spread isn't the whole error. These are single steps on an ideal face, and not rates of growth.", "celsius": [150, 250, 350, 450], "gas_pressure_Pa": 10, "log10_collisions_with_a_site_per_second": [4.4, 4.3, 4.3, 4.3], "the_whole_molecule": {"vibrations": "calculated", "entropy_of_adsorption_J_per_mol_K_at_250_C_and_1_bar": -196, "desorption": {"log10_prefactor_per_second_at_250_C": 18.3, "arrhenius_activation_energy_eV_at_250_C": {"r²SCAN+rVV10": 1.14, "rev-vdW-DF2": 1.06, "optB88-vdW": 1.26}, "log10_rate_constant_per_second": {"r²SCAN+rVV10": [4.7, 7.3, 9.1, 10.3], "rev-vdW-DF2": [5.7, 8.2, 9.8, 10.9], "optB88-vdW": [3.3, 6.2, 8.1, 9.5], "spread": [2.4, 2.0, 1.7, 1.4]}}, "log10_share_of_sites_taken_if_it_did_not_react": {"r²SCAN+rVV10": [-0.5, -3.0, -4.8, -6.1], "rev-vdW-DF2": [-1.4, -3.8, -5.5, -6.7], "optB88-vdW": [0.0, -1.9, -3.8, -5.2], "spread": [1.4, 1.9, 1.7, 1.5]}}, "reactions": [{"equation": "O–H* + SiMe₃(NMe₂) → O–SiMe₃* + HNMe₂", "vibrations": "calculated", "over_its_transition_state_from_the_bound_molecule": {"log10_prefactor_per_second_at_250_C": 9.9, "arrhenius_activation_energy_eV_at_250_C": {"r²SCAN+rVV10": 1.56, "rev-vdW-DF2": 1.58, "optB88-vdW": 1.56}, "log10_rate_constant_per_second": {"r²SCAN+rVV10": [-8.6, -5.1, -2.7, -1.0], "rev-vdW-DF2": [-8.9, -5.3, -2.8, -1.1], "optB88-vdW": [-8.7, -5.1, -2.7, -1.0], "spread": [0.3, 0.2, 0.1, 0.1]}}, "log10_reverse_rate_constant_per_second": {"r²SCAN+rVV10": [-8.9, -5.3, -2.9, -1.1], "rev-vdW-DF2": [-8.1, -4.7, -2.3, -0.6], "optB88-vdW": [-8.9, -5.3, -2.8, -1.1], "spread": [0.8, 0.6, 0.6, 0.5]}, "desorption_of_its_by_product": {"log10_prefactor_per_second_at_250_C": 16.0, "arrhenius_activation_energy_eV_at_250_C": {"r²SCAN+rVV10": 0.42, "rev-vdW-DF2": 0.36, "optB88-vdW": 0.5}, "log10_rate_constant_per_second": {"r²SCAN+rVV10": [10.9, 11.9, 12.5, 13.0], "rev-vdW-DF2": [11.6, 12.5, 13.0, "at once"], "optB88-vdW": [9.9, 11.1, 11.9, 12.4], "spread": [1.7, 1.4, 1.1, null]}}, "log10_chance_that_a_colliding_molecule_reacts_before_it_leaves": {"r²SCAN+rVV10": [-13.4, -12.4, -11.8, -11.3], "rev-vdW-DF2": [-14.6, -13.5, -12.6, -12.0], "optB88-vdW": [-12.0, -11.3, -10.9, -10.5], "spread": [2.6, 2.2, 1.7, 1.5]}, "log10_rate_per_site_per_second": {"r²SCAN+rVV10": [-9.2, -8.1, -7.5, -7.0], "rev-vdW-DF2": [-10.3, -9.1, -8.3, -7.8], "optB88-vdW": [-8.7, -7.0, -6.6, -6.2], "spread": [1.6, 2.1, 1.7, 1.6]}}]}, "run_times": ["placing of the adsorbate's starts, by geometry alone: 3 s on 4 vCPUs (AMD EPYC).", "relaxations with a learned potential, and not DFT, 2 runs (134 atoms): 3 to 42 s each on one shared H100.", "anneals by molecular dynamics, and relaxations with a learned potential, and not DFT, 2 runs (124 to 134 atoms): 33 to 60 s each on one shared H100.", "search for poses with the learned potential PET-MAD-S 1.6.0 and D3 (134 atoms): 966 s on 16 vCPUs (Intel Xeon).", "r²SCAN+rVV10 relaxation, with the learned potential PET-MAD choosing the steps, 12 runs (112 to 134 atoms): 133 to 690 s each on 16 vCPUs (AMD EPYC, Intel Xeon).", "r²SCAN+rVV10 single point, with a search for lower electronic states, 11 runs (112 to 134 atoms): 507 to 1,953 s each on 16 vCPUs (AMD EPYC, Intel Xeon).", "r²SCAN+rVV10 relaxation of a molecule in the DFT code, with the learned potential PET-MAD choosing the steps, 2 runs (10 to 22 atoms): 37 to 38 s each on 8 vCPUs (AMD EPYC).", "r²SCAN+rVV10 single point of a molecule in the DFT code, with a search for lower electronic states, 2 runs (10 to 22 atoms): 37 to 38 s each on 8 vCPUs (AMD EPYC).", "search for the step's paths with the learned potential PET-MAD and D3(BJ) (134 atoms): 2,820 s on 16 vCPUs (AMD EPYC).", "r²SCAN+rVV10 search for saddles and their ends in the DFT code, with the learned potential PET-MAD choosing the steps, 2 runs (134 atoms): 1,925 to 16,253 s each on 16 vCPUs (AMD EPYC).", "rev-vdW-DF2 single point of a molecule in the DFT code, with a search for lower electronic states, 2 runs (10 to 22 atoms): 22 to 28 s each on 8 vCPUs (AMD EPYC, Intel Xeon).", "optB88-vdW single point of a molecule in the DFT code, with a search for lower electronic states, 2 runs (10 to 22 atoms): 22 to 28 s each on 8 vCPUs (AMD EPYC, Intel Xeon).", "RPBE single point of a molecule in the DFT code, with a search for lower electronic states, 2 runs (10 to 22 atoms): 16 to 19 s each on 8 vCPUs (AMD EPYC, Intel Xeon).", "rev-vdW-DF2 single point, with a search for lower electronic states, 3 runs (112 to 134 atoms): 263 to 538 s each on 16 vCPUs (AMD EPYC).", "optB88-vdW single point, with a search for lower electronic states, 3 runs (112 to 134 atoms): 258 to 495 s each on 16 vCPUs (AMD EPYC, Intel Xeon).", "RPBE single point, with a search for lower electronic states, 3 runs (112 to 134 atoms): 255 to 416 s each on 16 vCPUs (AMD EPYC, Intel Xeon).", "rev-vdW-DF2 single points on 5 structures in the DFT code, with a search for lower electronic states (134 atoms): 2,101 s on 16 vCPUs (AMD EPYC).", "optB88-vdW single points on 5 structures in the DFT code, with a search for lower electronic states (134 atoms): 2,317 s on 16 vCPUs (AMD EPYC).", "RPBE single points on 5 structures in the DFT code, with a search for lower electronic states (134 atoms): 1,912 s on 16 vCPUs (AMD EPYC).", "r²SCAN+rVV10 force constants by finite differences in the DFT code, 13 runs (112 to 134 atoms): 541 to 6,422 s each on 16 vCPUs (AMD EPYC, Intel Xeon).", "r²SCAN+rVV10 force constants by finite differences in the DFT code, 2 runs (10 to 22 atoms): 313 to 930 s each on 8 vCPUs (AMD EPYC)."]}